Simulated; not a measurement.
{"formula": "NaAc2USe6", "space_group": "R3", "property": "electric field gradients and quadrupole couplings", "method": {"name": "r²SCAN+rVV10", "program": "dft", "known_error": "In our tests on 74 crystals, none a known magnet or with a U, 83 quadrupole couplings lay typically 10% from the measured ones, but small ones can be far off, and in four salts with nearly degenerate d orbitals Fe's Mössbauer splittings were mostly 1.6 to 3 times too large."}, "notes": ["The gradients are for atoms at rest. Vzz is the tensor's principal value of largest size. A coupling is the size of eQVzz/h, for the isotope's tabulated quadrupole moment Q (Stone, IAEA, INDC(NDS)-0833, 2021). A site's number counts its element's sites in the structure's order.", "Spin–orbit coupling is left out, which can move the gradients at and beside U. In our tests it moved some heavy elements' by next to nothing, and Bi's in Bi₂Se₃ by over half.", "We haven't compared a gradient at Ac1 and Ac2 with measurement, so the known error doesn't cover it.", "The gradients are those of the magnetic state, whose order, uneven filling of the orbitals or slight distortion can give a site a gradient or an asymmetry that the structure's symmetry forbids. Where it makes a site's atoms differ, the largest is given. An NQR line leaves out the hyperfine field of that order, which would split it.", "The remaining notes are on the crystal's structure and ground state.", "A partly filled 5f shell has several states in r²SCAN, and a calculation can end in one that is up to 0.1 eV per atom above the lowest, with another gap and another ranking of the magnetic orders.", "The ground state's moments on uranium are the spins alone, without the orbital moments that spin–orbit coupling brings. The real moments on uranium, and their order, may be quite different, or they may vanish.", "r²SCAN puts the filled 5f levels of uranium too high and the empty ones too low, so the real gap may be much wider than r²SCAN's.", "With spin–orbit coupling a gap in r²SCAN+rVV10 is usually too narrow, so it needn't be nearer the real one than the gap without.", "r²SCAN+rVV10 can choose the wrong magnetic order, or give one to a crystal that really has none."], "caution": "Some of these results are doubtful; see the notes after them.", "values": {"sites": {"Na": {"Vzz_1e21_V_per_m2": 0.24, "asymmetry": 0.0, "Vzz_axis": "along c", "isotope": "23Na", "quadrupole_coupling_size_MHz": 0.607, "highest_NQR_line_MHz": 0.304}, "Ac1": {"Vzz_1e21_V_per_m2": 15.7, "asymmetry": 0.0}, "Ac2": {"Vzz_1e21_V_per_m2": 16.0, "asymmetry": 0.0}, "U": {"Vzz_1e21_V_per_m2": null}, "Se1": {"Vzz_1e21_V_per_m2": 3.6, "asymmetry": 0.83}, "Se2": {"Vzz_1e21_V_per_m2": 1.82, "asymmetry": 0.87}}}, "structure": {"cell": {"a": 7.562, "c": 18.787}, "sites": [["Na", "3a", 0, 0, 0], ["Ac", "3a", 0, 0, 0.2146], ["Ac", "3a", 0, 0, 0.7246], ["U", "3a", 0, 0, 0.5091], ["Se", "9b", 0.0348, 0.7335, 0.5989], ["Se", "9b", 0.0619, 0.3318, 0.0985]], "relaxed_in": "r²SCAN+rVV10", "starting_structure": "a calculated one from the Alexandria database"}, "ground_state": {"method": "r²SCAN+rVV10", "program": "dft", "energy_above_hull_meV_per_atom": 111, "magnetic_order": "antiferromagnetic"}, "notes_on_the_results": {"notes": ["In 10²¹ V/m², Vzz comes out as +1.4 (asymmetry 0.00) at U. That isn't given as a value, since the f shell may be partly filled, and this calculation can't be relied on for which of its orbitals are filled.", "Where the asymmetry is near 1, Vzz's sign and axis say little.", "The remaining notes are on the crystal's structure and ground state.", "The ground state's band edges weren't searched for again with spin–orbit coupling, so its gap with that may be too wide."]}, "run_times": {"this_property": ["r²SCAN+rVV10 single point with electric field gradients (20 atoms, 64 k-points, spin-polarised): 88 s on 16 vCPUs (Intel Xeon)."]}}